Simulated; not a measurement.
{"formula": "GaSnBr3", "space_group": "R3c", "property": "spin–orbit splittings at the band edges", "method": {"name": "r²SCAN with spin–orbit coupling", "program": "dft", "known_error": "In our tests on 11 semiconductors with no atom heavier than tellurium, r²SCAN's split-off energies were typically 5% under the measured ones (in Carrier and Wei, arXiv:cond-mat/0403409), while its gaps are usually too narrow, and its spin splittings have had only one test against measurement (Sakano et al., arXiv:1205.3005)."}, "notes": ["The bands, and so the gap, were made self-consistent with spin–orbit coupling, with no atom moved.", "Coordinates of k are in the reciprocal axes of the conventional cell.", "The remaining notes are on the crystal's structure and ground state.", "The gap of a halide in r²SCAN+rVV10 is typically 25 to 35% too narrow, by our tests."], "caution": "The crystal's structure or ground state is in some doubt; see the notes after the results.", "values": {"r²SCAN_gap_without_the_coupling_eV": 2.99, "r²SCAN_gap_with_the_coupling_eV": 2.9, "valence_top_at": "Γ", "conduction_bottom_at": "near k = (0, 0.63, 0.42)", "valence_spin_splitting_meV": 0, "valence_spin_splitting_coefficient_α_eV_Å": "under 0.05", "conduction_spin_splitting_meV": 60}, "structure": {"cell": {"a": 8.362, "c": 16.401}, "sites": [["Ga", "6a", 0, 0, 0], ["Sn", "6a", 0, 0, 0.2332], ["Br", "18b", 0.0791, 0.4037, 0.2934]], "relaxed_in": "r²SCAN+rVV10", "starting_structure": "a calculated one from the Alexandria database"}, "ground_state": {"method": "r²SCAN+rVV10", "program": "dft", "energy_above_hull_meV_per_atom": 101, "magnetic_order": "none"}, "notes_on_the_results": {"notes": ["Without the coupling, neither edge is a threefold level that lies clear of the other bands, so no split-off energy is given.", "Spins at the valence edge: the band's two branches lie within 1 meV of each other. Near Γ they have no splitting that is linear in k, or one with a coefficient under 0.05 eV Å. The fit gives about 0.034, which is too small to be resolved here.", "Spins at the conduction edge: the band's two branches lie 60 meV apart. The edge is a valley away from the k-points at which time reversal makes them meet, so it has no linear coefficient. Of such points the band comes nearest to the edge at the zone-boundary point k = (0, 0.5, 1), 64 meV higher, near which its branches part by 2αk, with α of 0.61 eV Å along [1 0 0], 0.33 roughly along [1 3 −1], and next to nothing at right angles to both.", "The remaining notes are on the crystal's structure and ground state.", "The crystal's relaxation moved far from the starting structure.", "Learned potentials relaxed some other structures of this formula and put them higher, and DFT didn't calculate them, so one may still be lower."]}, "run_times": {"this_property": ["r²SCAN single point, 2 runs (10 atoms): 13 s (32 k-points) and 15 s (5×5×5 k-mesh) on 4 vCPUs (Intel Xeon).", "r²SCAN single point with band energies, 2 runs (10 atoms, 32 k-points): 18 s (bands at 27 k-points) and 27 s (bands at 43 k-points) on 4 vCPUs (Intel Xeon).", "r²SCAN+SOC single point with band energies (10 atoms, 32 k-points, with a search for the band edges over many further k-points): 85 s on 16 vCPUs (Intel Xeon).", "Together these used 28 vCPU-minutes."]}}